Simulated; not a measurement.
{"formula": "LaSiP3", "space_group": "P2_1/c", "property": "relaxed structure and formation energy", "method": {"name": "r²SCAN", "program": "dft", "known_error": "On compounds other than oxides and halides in our tests, it missed measured formation enthalpies by 0.06 eV per atom and volumes by 1.6% on average. Its competing phases and elements may have used any of our builds. Put on one zero, their energies agreed within 0.13 meV per atom in nine of ten, but about one magnetic run in fifty ended in another state."}, "notes": ["A learned potential took the relaxation's first steps, and DFT finished it. No distortion of lower symmetry was looked for, except any that an order of spins or orbitals brings, so the crystal may be unstable against one.", "The hull is built from a list of measured and predicted phases of these elements, in the same method. Most of those were relaxed by a learned potential and then loosely by DFT, which in a few left the potential's cell as it was.", "A label such as P1 counts that element's sites, in the structure's order.", "The formation energy is relative to double hcp La, diamond Si and black P (measured enthalpies usually start from red P or else from white P, which lies higher)."], "structure": {"cell": {"a": 4.359, "b": 12.88, "c": 7.904, "beta": 93.62}, "sites": [["La", "4e", 0.1724, 0.1876, 0.0402], ["Si", "4e", 0.4724, 0.5542, 0.82], ["P", "4e", 0.1601, 0.058, 0.4555], ["P", "4e", 0.3213, 0.7099, 0.7429], ["P", "4e", 0.3321, 0.526, 0.3986]], "relaxed_in": "r²SCAN", "before_relaxation": {"source": "a calculated one from the Open Quantum Materials Database", "space_group": "P2_1/c", "cell": {"a": 4.345, "b": 12.821, "c": 7.877, "beta": 93.59}, "sites": [["La", "4e", 0.1769, 0.1879, 0.0412], ["Si", "4e", 0.472, 0.5544, 0.8197], ["P", "4e", 0.157, 0.0597, 0.4541], ["P", "4e", 0.3169, 0.7114, 0.7407], ["P", "4e", 0.3272, 0.5263, 0.3997]]}}, "values": {"formation_energy_eV_per_atom": -0.869, "energy_above_hull_meV_per_atom": 5, "cohesive_energy_eV_per_atom": 4.62, "band_gap_eV": 0.96, "gap_is_direct": false, "least_direct_gap_eV": 1.18, "density_g_per_cm3": 3.9, "volume_Å3_per_atom": 22.14, "magnetic_order": "none", "dimensions_of_bonding": 3, "is_polar": false, "nearest_neighbours_Å": {"P–P": 2.19, "Si–P": 2.19, "La–P": 3.01}, "neighbours": {"La": "9 P at 3.01 to 3.69 Å", "Si": "4 P at 2.19 to 2.31 Å [SiP₄ tetrahedron, angles 93 to 122°]", "P1": "1 P at 2.19 Å, 2 Si at 2.30 and 2.31 Å and 2 La at 3.34 and 3.69 Å", "P2": "1 Si at 2.19 Å and 4 La at 3.01 to 3.25 Å", "P3": "1 P at 2.21 Å, 1 Si at 2.23 Å (P–P–Si 99°) and 3 La (1 at 3.02, 1 at 3.07 and 1 at 3.09 Å)"}, "shortest_distances_of_other_pairs_Å": {"Si–Si": 3.16, "La–Si": 3.74}, "lowest_mixture_of_other_formulas": [{"formula": "LaSi2P6", "space_group": "Cmc2_1", "share_of_atoms": 0.6, "formation_energy_eV_per_atom": -0.568, "structure_is_from": "the Materials Project"}, {"formula": "LaP", "space_group": "Fm-3m", "share_of_atoms": 0.267, "formation_energy_eV_per_atom": -1.823, "structure_is_from": "the Materials Project"}, {"formula": "SiP", "space_group": "Cmc2_1", "share_of_atoms": 0.133, "formation_energy_eV_per_atom": -0.182, "structure_is_from": "the Materials Project"}], "energy_above_that_mixture_meV_per_atom": -18}, "notes_on_the_results": {"notes": ["Through its 9 P, La shares faces with 4 La, edges with 2 La and 3 Si, and corners with 4 La and 5 Si. Through its 4 P, Si shares edges with 3 La and 1 Si, and corners with 5 La.", "The crystal lies 5 meV per atom above another structure of this formula, one from the Materials Project in space group Pna2_1. That structure has a formation energy of −0.874 eV per atom and 22.1 Å³ per atom, and is listed with 40 atoms in its primitive cell. On its own mesh of k-points, that structure's gap is 0.8 eV in r²SCAN (a full calculation, which looks between those k-points, may find it up to 1 eV narrower, or closed).", "The relaxed crystal is itself among the listed phases, one from OQMD.", "No moments survive from a start with parallel spins.", "The band gap is indirect, from the zone-boundary point k = (0.5, 0.5, −0.5) to Γ. The least direct gap lies at a point near k = (0.3, 0, 0.18). Here k is in the reciprocal axes of the conventional cell.", "At its size, the gap in r²SCAN is typically 20 to 40% too narrow, by our tests, and can be under half the real one."]}, "run_times": {"relaxation_and_ground_state": ["r²SCAN single point (20 atoms, 24 k-points, spin-polarised): 19 s on 4 vCPUs (AMD EPYC).", "r²SCAN single point (20 atoms, 108 k-points): 12 s on 16 vCPUs (AMD EPYC).", "r²SCAN relaxation (20 atoms, 48 k-points, 6 steps): 14 s on 16 vCPUs (AMD EPYC).", "r²SCAN single point with band energies, 3 runs (20 atoms, 56 k-points): from 7 s (bands at 10 k-points) to 25 s (bands at 129 k-points) on 16 vCPUs (AMD EPYC), summing to 41 s.", "Together these used 19 vCPU-minutes."]}}